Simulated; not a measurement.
{"formula": "BaSnSb", "space_group": "P-6m2", "property": "relaxed structure and formation energy", "method": {"name": "r²SCAN+rVV10", "program": "dft"}, "notes": ["A learned potential took the relaxation's first steps, and DFT finished it. No distortion of lower symmetry was looked for, except any that an order of spins or orbitals brings, so the crystal may be unstable against one.", "The values with spin–orbit coupling rest on a further run, with no atom moved. All the others leave it out.", "The hull is built from a list of measured and predicted phases of these elements, in the same method. Most of those were relaxed by a learned potential and then loosely by DFT, which in a few left the potential's cell as it was.", "The states at the Fermi level are averaged over about 0.1 eV.", "The formation energy is relative to bcc Ba, grey Sn and rhombohedral Sb.", "Our list of phases has no other structure of this formula, so none was compared."], "structure": {"cell": {"a": 5.151, "c": 4.699}, "sites": [["Ba", "1a", 0, 0, 0], ["Sn", "1d", "1/3", "2/3", 0.5], ["Sb", "1f", "2/3", "1/3", 0.5]], "relaxed_in": "r²SCAN+rVV10", "before_relaxation": {"source": "a calculated one from the Alexandria database", "space_group": "P-6m2", "cell": {"a": 5.193, "c": 4.797}, "sites": [["Ba", "1a", 0, 0, 0], ["Sn", "1d", "1/3", "2/3", 0.5], ["Sb", "1f", "2/3", "1/3", 0.5]]}}, "values": {"formation_energy_eV_per_atom": -0.732, "energy_above_hull_meV_per_atom": 104, "cohesive_energy_eV_per_atom": 3.56, "band_gap_eV": 0.0, "states_at_fermi_level_per_eV_per_atom": 0.45, "unenhanced_sommerfeld_coefficient_mJ_per_K2_per_mol_of_atoms": 1.07, "density_g_per_cm3": 5.81, "volume_Å3_per_atom": 35.99, "magnetic_order": "none", "formation_energy_with_spin_orbit_eV_per_atom": -0.736, "band_gap_with_spin_orbit_eV": 0.0, "states_at_fermi_level_with_spin_orbit_per_eV_per_atom": 0.45, "dimensions_of_bonding": 3, "is_polar": false, "nearest_neighbours_Å": {"Sn–Sb": 2.97, "Ba–Sb": 3.79}, "neighbours": {"Ba": "6 Sb at 3.79 Å and 6 Sn at 3.79 Å", "Sn": "3 Sb at 2.97 Å and 6 Ba at 3.79 Å", "Sb": "3 Sn at 2.97 Å and 6 Ba at 3.79 Å"}, "lowest_mixture_of_other_formulas": [{"formula": "Ba5Sn2Sb6", "space_group": "Pbam", "share_of_atoms": 0.722, "formation_energy_eV_per_atom": -0.99, "structure_is_by_analogy": true}, {"formula": "BaSn2", "space_group": "P-3m1", "share_of_atoms": 0.167, "formation_energy_eV_per_atom": -0.726, "structure_is_from": "the Materials Project"}, {"formula": "Sn", "share_of_atoms": 0.111}], "energy_above_that_mixture_meV_per_atom": 104}, "notes_on_the_results": {"notes": ["No lower state came from starting with parallel or opposed spins."], "on_the_method": {"known_error": "On compounds with a large volume per atom in our tests, it missed measured formation enthalpies by 0.06 eV per atom and volumes by 1.7% on average. Its competing phases and elements may have used any of our builds. Put on one zero, their energies agreed within 0.13 meV per atom in nine of ten, but about one magnetic run in fifty ended in another state."}}, "run_times": {"relaxation_and_ground_state": ["The learned potential PET-MAD, first guess at the structure, which DFT may not use (3 atoms): 10 s on 4 vCPUs (AMD EPYC).", "r²SCAN+rVV10 single point, 8 runs: from 10 s (3 atoms, 384 k-points, light settings) to 23 s (6 atoms, 192 k-points, spin-polarised, light settings) on 4 vCPUs (Intel Xeon), summing to 2.0 min.", "r²SCAN+rVV10 relaxation (3 atoms, 392 k-points, 5 steps): 20 s on 4 vCPUs (Intel Xeon).", "r²SCAN+rVV10 relaxation (3 atoms, 2,366 k-points, 5 steps): 13 s on 16 vCPUs (AMD EPYC).", "r²SCAN+rVV10 single point with band energies (3 atoms, 576 k-points, bands at 188 k-points): 12 s on 4 vCPUs (Intel Xeon).", "r²SCAN+rVV10 single point with density of states (3 atoms, 1,452 k-points): 31 s on 4 vCPUs (Intel Xeon).", "r²SCAN+rVV10+SOC single point with density of states (3 atoms, 1,452 k-points): 12 s on 16 vCPUs (AMD EPYC).", "Together these used 20 vCPU-minutes."]}}